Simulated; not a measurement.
{"material": "amorphous Si₂N₂O", "defect": "Co in place of Si", "method": "These results are calculated by density functional theory, in the hybrid HSE06 unless a key names another functional. The film is modelled by 6 periodic cells, with no surface, which were chosen from 32 for a low energy, a wide gap and few dangling bonds. First the learned potential PET-MAD-S 1.6 quenched 1 from the melt at about 60 K/ps, with springs to keep hot anions from pairing; learned NEP potentials quenched 5 from the melt at about 4 K/ps and a chosen density, with springs against gas molecules, and the learned PET-MAD-S 1.6 annealed those. r²SCAN then aged each by keeping whichever of over 100 local disturbances lowered it, and r²SCAN+rVV10 relaxed it to zero stress. Plain r²SCAN then relaxed its atoms once more. Each site is a random Si atom of a cell. The film only relaxes about the defect, and isn't melted or annealed with it, so an impurity that was there during growth may be bonded otherwise. Our plane-wave PAW DFT code relaxed each charge at fixed volume and spin, first in r²SCAN (500 eV) from distorted starts and from the neighbouring charges' structures, and then in HSE06 (450 eV) from the best of those, at the k-point (¼, ¼, ¼), with Γ too for the band edges. Spin–orbit coupling and zero-point motion are left out. Charged cells have Kumagai and Oba's correction, and vertical levels that of Gake et al., both in our own code, with the film's dielectric constants from perturbation theory in r²SCAN, at Γ in one to three of its cells.", "known_error": "In our tests, mostly on vacancies, H and main-group guests in oxides and nitrides, a site's thermodynamic level in HSE06 moved by 0.05 eV in VASP at the same structures (root mean square), by 0.2 in a cell four times as large, and by 0.2 with 60% more starts, which moved a mean of six sites by 0.1. Most hardly moved, and a few by 1 eV or more. Those starts moved HSE06's vertical levels by 0.4 eV, and formation energies in both HSE06 and r²SCAN by 0.2, apart from two sites in Si₃N₄. Where we compared them, HSE06's gaps of such cells lay from about 1.5 eV under measured ones (SiO₂ and AlN) to about 1 over (Nb₂O₅), so whether a level near an edge is in a real film's gap isn't settled.", "check_against_measurements": "We found no measured level of an identified defect in an amorphous nitride. In HSE06, eleven vertical levels in amorphous oxides were 0.9 eV from measured absorption, photoemission and detrapping energies (root mean square), which misses our bar of 0.6, though an absorption also has the attraction that these leave out. The error in a change was 1.2 eV, against 2.1 for predicting none. HSE06's thermodynamic levels in two silicate glasses failed against redox potentials in melts: under 80% of pairs were in order, and changes were worse than predicting none. A melt compensates each charge and these cells don't, and the errors follow the defect's charge, by about 1 eV for each unit.", "definitions": "A level is the Fermi level at which two relaxed charges are equal in energy, whatever barrier lies between them. A vertical level keeps the atoms of its first charge, and has no attraction between electron and hole. Each method's edges are its own highest filled and lowest empty levels of the same cell with nothing added. They can be tail states, and they and the film's own traps can lie on the miscoordinated atoms that a fast quench leaves. U is the level at which a charge gains an electron less that at which it loses one. It is given only at sites where every carrier is on or beside the defect, and the spin on the Co changes in both steps with no bond between anions made or broken, so its mean needn't be the difference of the mean levels. A carrier counts as spread if under about half of it lies in a sphere of 15 atoms' volume. So small a cell can't hold a shallow, hydrogen-like state. A state with no unpaired electron is spin-restricted. Each method has its own state of each charge, which is the lowest that it found, except that one with a spread carrier has to be 0.7 eV lower to count, and one with a carrier trapped elsewhere 0.5 eV. Charges that weren't tried can be lower, as the film itself can trap further carriers. A bond is any contact within 0.45 Å of the covalent radii's sum that no third atom bridges at over 80°. Formation energies have the Fermi level at the method's own valence edge, and exchange atoms with fcc Co and Si. They leave out what the glass itself gained, where undoing the defect shows a gain. If the Co held all the change, its formal valence would be the charge plus 4. An atom's spin or share is that in its Voronoi cell.", "charges_tried": ["+1", "0", "−1", "−2"], "charges_left_out_as_too_large_for_the_cell": ["−3"], "site": "1 of 6", "place_angstrom": [4.87, 0.24, 4.88], "bonds_of_the_Si_that_was_there_in_r2scan": "N at 1.75, N at 1.77, N at 1.77, N at 1.82 Å", "the_host_cells_atoms_by_number_of_bonds_in_r2scan": {"N": {"3": 44}, "O": {"2": 22}, "Si": {"4": 44}}, "structure_before_relaxing_made_from_the_r2scan_host": {"lattice_angstrom": [[11.022, -0.137, 0.061], [-0.137, 10.921, 0.035], [0.061, 0.035, 10.791]], "positions_angstrom": {"N1": [3.45, 0.89, 3.95], "N2": [7.99, 3.3, 9.17], "N3": [1.53, 9.65, 4.34], "N4": [6.12, 5.06, 7.89], "N5": [3.49, 0.44, 9.02], "N6": [10.26, 2.83, 3.14], "N7": [5.55, 7.4, 6.23], "N8": [6.37, 1.04, 4.39], "N9": [5.03, 4.61, 10.49], "N10": [3.64, 9.05, 10.58], "N11": [4.93, 0.68, 6.58], "N12": [4.88, 2.7, 8.5], "N13": [4.54, 2.79, 2.05], "N14": [6.62, 2.12, 0.44], "N15": [1.38, 8.79, 1.58], "N16": [0.16, 9.2, 6.72], "N17": [6.08, 4.74, 2.17], "N18": [4.64, 6.94, 9.14], "N19": [0.5, 1.02, 10.42], "N20": [4.67, 9.4, 4.94], "N21": [1.73, 7.89, 9.53], "N22": [10.86, 1.03, 7.78], "N23": [0.22, 6.28, 5.93], "N24": [6.95, 2.76, 6.6], "N25": [2.53, 2.38, 7.16], "N26": [7.3, 9.43, 4.46], "N27": [10.36, 9.59, 9.31], "N28": [8.84, 5.11, 7.34], "N29": [10.56, 7.89, 3.03], "N30": [3.05, 0.75, 0.91], "N31": [2.53, 7.8, 6.18], "N32": [8.3, 6.75, 2.13], "N33": [10.37, 7.36, 0.24], "N34": [9.1, 0.98, 10.05], "N35": [9.21, 7.87, 5.26], "N36": [0.75, 1.43, 5.12], "N37": [8.6, 5.72, 10.04], "N38": [2.05, 6.96, 3.7], "N39": [0.64, 3.85, 7.04], "N40": [9.26, 0.19, 4.24], "N41": [9.79, 4.44, 0.94], "N42": [3.1, 6.57, 0.95], "N43": [4.09, 9.12, 7.78], "N44": [10.11, 7.2, 8.21], "O45": [8.88, 10.09, 6.84], "O46": [9.87, 9.85, 1.2], "O47": [10.54, 3.34, 9.5], "O48": [2.37, 10.61, 6.56], "O49": [6.84, 0.93, 8.58], "O50": [6.06, 7.17, 3.55], "O51": [3.49, 4.93, 3.18], "O52": [5.25, 3.57, 4.64], "O53": [3.29, 4.76, 8.22], "O54": [2.64, 5.07, 5.75], "O55": [0.96, 5.16, 2.22], "O56": [7.74, 3.3, 3.99], "O57": [2.48, 2.73, 9.91], "O58": [1.22, 2.88, 1.32], "O59": [0.76, 0.7, 2.84], "O60": [7.61, 0.08, 2.02], "O61": [5.17, 0.2, 2.26], "O62": [9.73, 3.52, 5.61], "O63": [5.55, 10.76, 10.72], "O64": [5.86, 6.99, 0.84], "O65": [9.43, 5.41, 3.97], "O66": [7.38, 7.38, 8.23], "Si67": [5.92, 6.76, 7.84], "Si68": [9.25, 3.81, 4.11], "Si69": [10.39, 4.69, 6.56], "Si70": [5.65, 3.52, 0.91], "Si71": [5.9, 1.73, 7.52], "Si72": [6.59, 2.67, 4.93], "Si73": [6.59, 6.4, 2.18], "Si74": [6.31, 0.56, 1.16], "Si75": [4.82, 4.06, 3.15], "Si76": [1.79, 0.45, 4.12], "Si77": [10.37, 7.54, 6.53], "Si78": [-0.01, 8.1, 9.4], "Si79": [3.89, 10.71, 10.58], "Si80": [7.62, 0.06, 3.66], "Si81": [3.29, 2.1, 8.67], "Si82": [8.79, 9.6, 5.28], "Si83": [3.92, 1.23, 2.32], "Si84": [9.26, 6.14, 0.75], "Si85": [4.81, 4.37, 8.78], "Si86": [9.22, 4.12, 10.12], "Si87": [6.03, 8.3, 4.73], "Si88": [10.08, 10.69, 10.61], "Si89": [1.87, 6.44, 5.35], "Si90": [4.15, 8.36, 6.25], "Si91": [1.65, 9.28, 5.99], "Si92": [9.28, 7.0, 3.66], "Si93": [0.86, 2.12, 6.69], "Si94": [7.5, 4.04, 7.65], "Si95": [10.61, 1.26, 3.86], "Si96": [2.34, 4.12, 7.06], "Si97": [3.67, 10.72, 7.55], "Si98": [4.69, 6.29, 10.82], "Si99": [10.53, 1.73, 9.34], "Si100": [10.69, 8.48, 1.47], "Si101": [2.33, 8.04, 0.41], "Si102": [8.66, 6.42, 8.5], "Si103": [7.6, 1.76, 9.76], "Si104": [0.05, 3.86, 1.82], "Si105": [10.28, 10.24, 7.7], "Si106": [1.23, 8.39, 3.25], "Si107": [1.76, 1.75, 0.3], "Si108": [2.42, 5.86, 2.42], "Si109": [3.47, 8.23, 9.07], "Co110": [4.87, 0.24, 4.88]}}, "gap_in_hse06_ev": 5.14, "gap_in_r2scan_ev": 4.16, "levels": [{"charges": "+1/0", "above_valence_edge_in_hse06_ev": 0.0, "below_conduction_edge_in_hse06_ev": 5.14, "above_valence_edge_in_r2scan_ev": -0.49, "notes_on_hse06": ["Here it lies below the valence edge, so charge +1 is at best metastable.", "Here the spin changes on the atoms beside the Co, and hardly on the Co itself."]}, {"charges": "0/−1", "above_valence_edge_in_hse06_ev": 0.77, "below_conduction_edge_in_hse06_ev": 4.37, "above_valence_edge_in_r2scan_ev": 0.52, "notes_on_hse06": ["Here the spin changes on the atoms beside the Co, and hardly on the Co itself."]}, {"charges": "−1/−2", "above_valence_edge_in_hse06_ev": 2.47, "below_conduction_edge_in_hse06_ev": 2.67, "above_valence_edge_in_r2scan_ev": 2.2}], "vertical_levels": [{"from_charge": "+1", "to_charge": "0", "above_valence_edge_in_hse06_ev": 0.75, "below_conduction_edge_in_hse06_ev": 4.38}, {"from_charge": "0", "to_charge": "−1", "above_valence_edge_in_hse06_ev": 1.7, "below_conduction_edge_in_hse06_ev": 3.43}, {"from_charge": "−1", "to_charge": "0", "above_valence_edge_in_hse06_ev": 0.17, "below_conduction_edge_in_hse06_ev": 4.97}, {"from_charge": "−1", "to_charge": "−2", "above_valence_edge_in_hse06_ev": 3.19, "below_conduction_edge_in_hse06_ev": 1.95}, {"from_charge": "−2", "to_charge": "−1", "above_valence_edge_in_hse06_ev": 1.75, "below_conduction_edge_in_hse06_ev": 3.39}], "states_in_hse06": [{"charge": "+1", "unpaired_electrons": 4, "carriers": "on or beside the defect", "formation_energy_in_r2scan_ev": 5.54, "correction_included_in_hse06_ev": 0.29, "bonds_of_the_added_Co": "N at 1.89, N at 1.91, N at 1.98, N at 2.05, O at 2.34 Å", "atoms_with_most_spin": [{"atom": "Co110", "spin": 3.06}, {"atom": "N11", "spin": 0.69, "from_the_added_atom_angstrom": 2.0, "bonds": "Si at 1.74, Si at 1.75, Co at 1.98 Å"}, {"atom": "N20", "spin": -0.67, "from_the_added_atom_angstrom": 2.0, "bonds": "Si at 1.77, Si at 1.80, Co at 2.05 Å"}, {"atom": "N8", "spin": 0.47, "from_the_added_atom_angstrom": 1.9, "bonds": "Si at 1.72, Si at 1.73, Co at 1.89 Å"}], "other_minima": [{"uncorrected_energy_over_this_in_hse06_ev": -0.28, "unpaired_electrons": 4, "carriers": "some trapped elsewhere in the film"}, {"uncorrected_energy_over_this_in_hse06_ev": -0.18, "unpaired_electrons": 2, "carriers": "some trapped elsewhere in the film"}, {"uncorrected_energy_over_this_in_hse06_ev": 0.01, "unpaired_electrons": 2}, {"uncorrected_energy_over_this_in_hse06_ev": 0.25, "unpaired_electrons": 2}, {"uncorrected_energy_over_this_in_hse06_ev": 1.0, "unpaired_electrons": 0}], "unpaired_electrons_tried_in_either_method": [0, 2, 4], "starts": {"HSE06": 7, "r²SCAN": 19}, "largest_force_ev_per_angstrom": 0.041, "relaxed_positions_of_atoms_that_moved_over_0.15_angstrom": {"N1": [3.23, 1.05, 3.81], "N8": [6.51, 1.15, 4.44], "N26": [7.21, 9.44, 4.58], "O56": [7.73, 3.53, 4.08], "O59": [0.59, 0.64, 2.82], "O61": [5.12, 0.33, 2.36], "Si83": [3.82, 1.33, 2.25], "Co110": [4.8, 0.38, 4.67]}}, {"charge": "0", "unpaired_electrons": 5, "carriers": "on or beside the defect", "lowest_of_the_charges_tried_at_fermi_levels": "below 0.77 eV", "formation_energy_in_r2scan_ev": 5.05, "bonds_of_the_added_Co": "N at 1.91, N at 1.93, N at 1.96, N at 2.02 Å", "atoms_with_most_spin": [{"atom": "Co110", "spin": 3.08}, {"atom": "N8", "spin": 0.87, "from_the_added_atom_angstrom": 2.0, "bonds": "Si at 1.77, Si at 1.77, Co at 2.02 Å"}, {"atom": "N11", "spin": 0.27, "from_the_added_atom_angstrom": 1.9, "bonds": "Si at 1.69, Si at 1.69, Co at 1.91 Å"}, {"atom": "N20", "spin": 0.22, "from_the_added_atom_angstrom": 1.9, "bonds": "Si at 1.72, Si at 1.72, Co at 1.93 Å"}], "other_minima": [{"uncorrected_energy_over_this_in_hse06_ev": 0.07, "unpaired_electrons": 3}, {"uncorrected_energy_over_this_in_hse06_ev": 0.33, "unpaired_electrons": 1}], "unpaired_electrons_tried_in_either_method": [1, 3, 5], "starts": {"HSE06": 3, "r²SCAN": 18}, "largest_force_ev_per_angstrom": 0.024, "relaxed_positions_of_atoms_that_moved_over_0.15_angstrom": {"N1": [3.23, 1.02, 3.82], "N20": [4.58, 9.21, 4.87], "O56": [7.72, 3.47, 4.05], "O59": [0.59, 0.66, 2.82], "O61": [5.18, 0.39, 2.39], "Co110": [4.72, 0.21, 4.8]}}, {"charge": "−1", "unpaired_electrons": 4, "carriers": "on or beside the defect", "lowest_of_the_charges_tried_at_fermi_levels": "above 0.77 eV and below 2.47 eV", "formation_energy_in_r2scan_ev": 5.56, "correction_included_in_hse06_ev": 0.22, "bonds_of_the_added_Co": "N at 1.94, N at 1.94, N at 1.95, N at 2.00 Å", "atoms_with_most_spin": [{"atom": "Co110", "spin": 3.1}, {"atom": "N8", "spin": 0.19, "from_the_added_atom_angstrom": 2.0, "bonds": "Si at 1.68, Si at 1.69, Co at 1.95 Å"}, {"atom": "N20", "spin": 0.19, "from_the_added_atom_angstrom": 1.9, "bonds": "Si at 1.71, Si at 1.72, Co at 1.94 Å"}, {"atom": "N11", "spin": 0.16, "from_the_added_atom_angstrom": 1.9, "bonds": "Si at 1.67, Si at 1.67, Co at 1.94 Å"}], "other_minima": [{"uncorrected_energy_over_this_in_hse06_ev": 0.44, "unpaired_electrons": 2}], "unpaired_electrons_tried_in_either_method": [0, 2, 4], "starts": {"HSE06": 2, "r²SCAN": 15}, "largest_force_ev_per_angstrom": 0.044, "relaxed_positions_of_atoms_that_moved_over_0.15_angstrom": {"N1": [3.26, 1.01, 3.82], "N8": [6.5, 1.17, 4.35], "N20": [4.59, 9.21, 4.87], "O56": [7.72, 3.55, 4.09]}}, {"charge": "−2", "unpaired_electrons": 3, "carriers": "on or beside the defect", "lowest_of_the_charges_tried_at_fermi_levels": "above 2.47 eV", "formation_energy_in_r2scan_ev": 7.77, "correction_included_in_hse06_ev": 1.01, "bonds_of_the_added_Co": "N at 1.99, N at 2.05, N at 2.06, N at 2.08 Å", "atoms_with_most_spin": [{"atom": "Co110", "spin": 2.7}], "unpaired_electrons_tried_in_either_method": [1, 3], "starts": {"HSE06": 1, "r²SCAN": 14}, "largest_force_ev_per_angstrom": 0.009, "relaxed_positions_of_atoms_that_moved_over_0.15_angstrom": {"N1": [3.18, 1.11, 3.79], "N8": [6.59, 1.25, 4.26], "N11": [5.05, 0.64, 6.66], "N20": [4.55, 9.13, 4.83], "O50": [6.17, 7.06, 3.6], "O56": [7.71, 3.71, 4.17], "O59": [0.57, 0.66, 2.82], "O60": [7.53, -0.06, 2.02], "O65": [9.64, 5.45, 3.92], "Co110": [4.82, 0.26, 4.72]}}]}